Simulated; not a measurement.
{"formula": "Sr2ZnSbP", "space_group": "Cmc2_1", "property": "refractive index and optical absorption", "method": {"name": "r²SCAN+rVV10 by independent particles, moved to HSE06's gap, without excitons, local fields, phonons or spin–orbit coupling", "program": "dft", "known_error": "In our tests on 54 crystals with direct gaps over 1.2 eV, it missed the refractive index measured below the gap by 3% on average, while Abbe numbers were about a quarter too high, and absorption near the edge was often only half the measured."}, "notes": ["If p, d or f levels of Sb form a band edge, spin–orbit coupling mixes them, which can brighten a weak or forbidden transition, though not one that parity forbids, and can shrink the spread between polarisations.", "Coordinates of k are in the reciprocal axes of the conventional cell."], "caution": "Some of these results are doubtful; see the notes after them.", "values": {"refractive_index_at_long_wavelengths": 2.93, "electronic_permittivity": 8.58, "refractive_index_at_589_nm": 3.71, "refractive_index_at_589_nm_by_polarisation": {"along a": 3.95, "along b": 3.46, "along c": 3.73}, "birefringence_at_long_wavelengths": 0.242, "birefringence_at_589_nm": 0.486, "abbe_number": null, "onset_of_direct_absorption_at_1_per_μm_eV": 1.96, "onset_above_band_gap_eV": 1.29, "onset_of_direct_absorption_at_10_per_μm_eV": 2.21, "direct_absorption_at_589_nm_per_μm": 6.9, "efficiency_of_an_ideal_solar_cell_0.5_μm_thick_by_direct_absorption_percent": 6.4}, "structure": {"cell": {"a": 4.351, "b": 18.385, "c": 7.192}, "sites": [["Sr", "4a", 0, 0.0115, 0], ["Sr", "4a", 0, 0.1925, 0.2413], ["Zn", "4a", 0, 0.3741, 0.0696], ["Sb", "4a", 0, 0.1657, 0.7455], ["P", "4a", 0, 0.4282, 0.7765]], "relaxed_in": "r²SCAN+rVV10", "starting_structure": "a calculated one, made by putting other elements into a structure from the Materials Project or the Crystallography Open Database and relaxing it with the learned potential PET-OMat"}, "ground_state": {"method": "r²SCAN+rVV10", "program": "dft", "energy_above_hull_meV_per_atom": 0, "magnetic_order": "none"}, "notes_on_the_results": {"notes": ["Every transition is moved up by 0.33 eV, which makes the least direct gap 1.42 eV, as in HSE06. The band gap in HSE06 is 0.67 eV, and without phonons nothing is absorbed between the two.", "The transition across r²SCAN+rVV10's least direct gap, at a point near k = (0, 0.28, 0), is weak: its Kane energy 2|p|²/m is 0.03 eV, as a mean over polarisations (0.09 along a, 0.00 along b and 0.00 along c). The first transition at that point whose mean Kane energy is 1 eV or more lies 1.00 eV higher.", "Direct absorption that is under 1 per μm, but can still matter in a thick piece, begins at the least direct gap of 1.42 eV.", "Some polarisation reaches 1 per μm at 1.81 eV, and at 2.07 eV all of them do, a spread of 0.26 eV. By axis, it is first reached at 1.81 eV along a, 2.07 eV along b and 1.97 eV along c.", "Up to 8 eV, the mean ε₂, smoothed, has peaks of 14 at 3.2 eV and 12 at 4.2 eV.", "Light of 589 nm lies above the direct gap, so the index there is the real part of a complex one, which we haven't tested and which can change fast with the wavelength. The mean index rises by 0.3499 from 656 to 486 nm, for an Abbe number of 7.8, which doesn't count, since the crystal absorbs at or near those wavelengths.", "Sunlight (AM1.5G) offers 61.1 mA/cm² above the band gap of 0.67 eV, of which a film 500 nm thick on a mirror, with no reflection at its front, absorbs 19.1 by direct transitions. With only the radiative loss of a perfect absorber with that gap, a film's efficiency would be 6.4%. With so indirect a gap a real film also absorbs with a phonon's help, as silicon does, and could be far more efficient.", "The onsets share the error of HSE06's gap. In our tests on 27 semiconductors to which it gave under 1 eV, HSE06 missed the measured gap by 0.2 eV on average.", "The remaining notes are on the crystal's structure and ground state.", "In r²SCAN+rVV10, a gap as narrow as this crystal's is often half the real one, or less."]}, "run_times": {"this_property": ["HSE06 single point with band energies (10 atoms, 48 k-points, bands at 2 k-points): 29 s on 16 vCPUs (AMD EPYC).", "r²SCAN+rVV10 single point with independent-particle optics, 2 runs (10 atoms, 120 k-points): 53 s (1 k-point for the optics, 37 empty bands) and 8.8 min (72 empty bands) on 4 vCPUs (AMD EPYC).", "Together these used 46 vCPU-minutes."]}}